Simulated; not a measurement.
{"formula": "SrCaBiSbO6", "space_group": "P222", "property": "refractive index and optical absorption", "method": {"name": "r²SCAN with spin–orbit coupling, by independent particles, with the shift that would give HSE06's gap without the coupling, and without excitons, local fields or phonons", "program": "dft", "known_error": "In our tests it missed 15 measured gaps of compounds of Tl, Pb or Bi by 0.4 eV on average, mostly too low, and eight refractive indices were 4% too high."}, "notes": ["Each transition is smeared by 0.1 eV, which limits how well an onset is placed.", "The remaining notes are on the crystal's structure and ground state.", "With spin–orbit coupling a gap in r²SCAN is usually too narrow, so it needn't be nearer the real one than the gap without."], "caution": "The crystal's structure or ground state is in some doubt; see the notes after the results.", "values": {"refractive_index_at_long_wavelengths": 2.12, "electronic_permittivity": 4.51, "refractive_index_at_589_nm": 2.21, "refractive_index_at_589_nm_by_polarisation": {"along a": 2.22, "along b": 2.21, "along c": 2.21}, "birefringence_at_long_wavelengths": 0.008, "birefringence_at_589_nm": 0.008, "abbe_number": 16, "onset_of_direct_absorption_at_1_per_μm_eV": 3.47, "onset_above_band_gap_eV": 0.64, "onset_of_direct_absorption_at_10_per_μm_eV": 3.73, "direct_absorption_at_589_nm_per_μm": 0, "efficiency_of_an_ideal_solar_cell_0.5_μm_thick_by_direct_absorption_percent": 1.1}, "structure": {"cell": {"a": 8.337, "b": 8.335, "c": 8.292}, "sites": [["Sr", "1a", 0, 0, 0], ["Sr", "1b", 0.5, 0, 0], ["Sr", "1d", 0, 0, 0.5], ["Sr", "1h", 0.5, 0.5, 0.5], ["Ca", "1c", 0, 0.5, 0], ["Ca", "1e", 0.5, 0.5, 0], ["Ca", "1f", 0.5, 0, 0.5], ["Ca", "1g", 0, 0.5, 0.5], ["Bi", "4u", 0.2501, 0.2544, 0.7489], ["Sb", "4u", 0.2487, 0.2557, 0.2508], ["O", "4u", 0.0174, 0.2273, 0.3042], ["O", "4u", 0.2224, 0.4846, 0.3172], ["O", "4u", 0.3098, 0.2023, 0.4783], ["O", "4u", 0.1927, 0.3051, 0.022], ["O", "4u", 0.2662, 0.0251, 0.1939], ["O", "4u", 0.4777, 0.2971, 0.1966]], "relaxed_in": "r²SCAN", "starting_structure": "a calculated one from the Materials Project"}, "ground_state": {"method": "r²SCAN", "program": "dft", "energy_above_hull_meV_per_atom": 69, "magnetic_order": "none"}, "notes_on_the_results": {"notes": ["Every transition is moved up by 0.70 eV, which without the coupling would make the least direct gap 3.81 eV, as in HSE06. The coupling narrows r²SCAN's least direct gap by 0.39 eV, to 2.72 eV, which the shift makes 3.42 eV. It narrows r²SCAN's band gap by 0.37 eV, and the same change turns the 3.21 eV in HSE06 into 2.83 eV.", "The polarisations' onsets lie close together: their spread, from where one reaches 1 per μm to where all do, is 0.03 eV.", "Up to 10 eV, the mean ε₂, smoothed by 0.1 eV, has peaks of 4.3 at 4.2 eV, 5.3 at 5.6 eV and 4.1 at 7.4 eV.", "Sunlight (AM1.5G) offers 2.9 mA/cm² above the band gap of 2.83 eV, of which a film 500 nm thick on a mirror, with no reflection at its front, absorbs 0.5 by direct transitions. With only the radiative loss of a perfect absorber with that gap, a film's efficiency would be 1.1%. With so indirect a gap a real film also absorbs with a phonon's help, as silicon does, and could be far more efficient.", "Without the coupling, by the same functional and shift, absorption would reach 1 per μm at 3.85 eV, which is 0.64 eV above its band gap of 3.21 eV; the spread between polarisations would be 0.12 eV; the index at 589 nm would be 2.16; the Abbe number would be 20.2; a film's efficiency would be 0.1%.", "The remaining notes are on the crystal's structure and ground state.", "The crystal's relaxation moved far from the starting structure.", "Learned potentials relaxed some other structures of this formula and put them higher, and DFT didn't calculate them, so one may still be lower.", "The ground state's band edges weren't searched for again with spin–orbit coupling, so its gap with that may be too wide.", "Without spin–orbit coupling, a wide gap in r²SCAN of an oxide of Bi is typically within about 10% of the measured edge of absorption."]}, "run_times": {"this_property": ["HSE06 single point with band energies (40 atoms, 3×3×3 k-mesh, bands at 7 k-points): 2.6 min on 32 vCPUs (Intel Xeon).", "r²SCAN+SOC single point with band energies (40 atoms, 3×3×3 k-mesh, with a search for the band edges over many further k-points): 64 s on 16 vCPUs (Intel Xeon).", "r²SCAN+SOC single point with independent-particle optics (40 atoms, 3×3×3 k-mesh, 9×9×9 k-mesh for the optics, 668 bands): 70 min on 16 vCPUs (Intel Xeon).", "r²SCAN single point with independent-particle optics, 2 runs (40 atoms, 334 bands): 1.8 min (36 k-points, 18-point k-mesh for the optics, k·p interpolation between the k-points) and 6.8 min (3×3×3 k-mesh, 9×9×9 k-mesh for the optics) on 16 vCPUs (Intel Xeon).", "Together these used 23 vCPU-hours."]}}